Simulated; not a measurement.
{"formula": "Ag2Zn5Ga5", "space_group": "C2/m", "property": "electric field gradients and quadrupole couplings", "method": {"name": "r²SCAN", "program": "dft", "known_error": "In our tests on 74 crystals, 83 quadrupole couplings of various elements lay typically 10% from the measured ones, and within 25% four times in five, though small ones can be far off."}, "notes": ["The gradients are for atoms at rest. Vzz is the tensor's principal value of largest size. A coupling is the size of eQVzz/h, for the isotope's tabulated quadrupole moment Q (Stone, IAEA, INDC(NDS)-0833, 2021). A site's number counts its element's sites in the structure's order."], "caution": "Some of these results are doubtful; see the notes after them.", "structure": {"cell": {"a": 12.124, "b": 4.514, "c": 7.625, "beta": 105.82}, "sites": [["Ag", "4i", 0.1397, 0, 0.7872], ["Zn", "2a", 0, 0, 0], ["Zn", "4i", 0.0813, 0, 0.4018], ["Zn", "4i", 0.2209, 0, 0.1888], ["Ga", "2d", 0, 0.5, 0.5], ["Ga", "4i", 0.3036, 0, 0.6153], ["Ga", "4i", 0.3865, 0, 0.0181]], "relaxed_in": "r²SCAN", "starting_structure": "a calculated one from the Alexandria database"}, "values": {"sites": {"Ag": {"Vzz_1e21_V_per_m2": -2.51, "asymmetry": 0.02}, "Zn1": {"Vzz_1e21_V_per_m2": -3.25, "asymmetry": 0.58, "isotope": "67Zn", "quadrupole_coupling_size_MHz": 9.59, "highest_NQR_line_MHz": 2.72}, "Zn2": {"Vzz_1e21_V_per_m2": -1.55, "asymmetry": 0.11, "isotope": "67Zn", "quadrupole_coupling_size_MHz": 4.57, "highest_NQR_line_MHz": 1.37}, "Zn3": {"Vzz_1e21_V_per_m2": 2.63, "asymmetry": 0.98, "isotope": "67Zn", "quadrupole_coupling_size_MHz": 7.75, "highest_NQR_line_MHz": 2.06}, "Ga1": {"Vzz_1e21_V_per_m2": 11.5, "asymmetry": 0.06, "Vzz_axis": "at 88° to its shortest bond (to Zn)", "isotope": "69Ga", "quadrupole_coupling_size_MHz": 47.4, "highest_NQR_line_MHz": 23.7}, "Ga2": {"Vzz_1e21_V_per_m2": 4.44, "asymmetry": 0.84, "Vzz_axis": "at 84° to its shortest bond (to Ag)", "isotope": "69Ga", "quadrupole_coupling_size_MHz": 18.4, "highest_NQR_line_MHz": 10.2}, "Ga3": {"Vzz_1e21_V_per_m2": 6.0, "asymmetry": 0.04, "Vzz_axis": "at 77° to its shortest bond (to Zn)", "isotope": "69Ga", "quadrupole_coupling_size_MHz": 24.8, "highest_NQR_line_MHz": 12.4}}}, "ground_state": {"method": "r²SCAN", "program": "dft", "energy_above_hull_meV_per_atom": 105, "magnetic_order": "none"}, "notes_on_the_results": {"notes": ["By Löwdin's projections, Ga1's p orbital along the axis of Vzz holds 0.63 electrons, and the two across it 0.92 each on average; Ga2's p orbital along the axis of Vzz holds 0.76 electrons, and the two across it 0.91 each on average; Ga3's p orbital along the axis of Vzz holds 0.73 electrons, and the two across it 0.97 each on average. These counts move charge from anions to cations, so they compare only between sites with like neighbours, and to about 0.03 electron. In our tests such counts followed large changes of a gradient, but not always those of about 10%.", "At Ag, Zn1, Zn2 and Zn3, a coarser mesh of k-points may change the gradient by up to a quarter, or by 0.04 × 10²¹ V/m² where it is small.", "Where the asymmetry is near 1, Vzz's sign and axis say little."]}, "run_times": {"this_property": ["r²SCAN single point with electric field gradients, 2 runs (12 atoms): 16 s (512 k-points) and 35 s (972 k-points) on 16 vCPUs.", "r²SCAN single point (12 atoms, 480 k-points): 22 s on 16 vCPUs (AMD EPYC).", "Together these used 19 vCPU-minutes."]}}